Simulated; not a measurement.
{"formula": "Ba2PdPtIn4", "space_group": "Amm2", "property": "relaxed structure and formation energy", "method": {"name": "r²SCAN", "program": "dft", "known_error": "On alloys and other crystals with few anions or none in our tests, it missed measured formation enthalpies by 0.05 eV per atom and volumes by 1.5% on average. Its competing phases and elements may have used one too. Put on one zero, their energies agreed within 0.13 meV per atom in nine of ten, but about one magnetic run in fifty ended in another state."}, "notes": ["A learned potential took the relaxation's first steps, and DFT finished it. No distortion of lower symmetry was looked for, except any that an order of spins or orbitals brings, so the crystal may be unstable against one.", "The values with spin–orbit coupling rest on a further run, with no atom moved. All the others leave it out.", "The hull is built from a list of measured and predicted phases of these elements, in the same method. Most of those were relaxed by a learned potential and then loosely by DFT, which in a few left the potential's cell as it was.", "In our tests the cohesive energies of 22 transition metals missed by 0.4 eV per atom on average, and a compound carries its elements' errors in proportion.", "The states at the Fermi level are averaged over about 0.1 eV.", "A label such as Ba1 counts that element's sites, in the structure's order.", "The formation energy is relative to bcc Ba, fcc Pd (ferromagnetic in r²SCAN, unlike the real metal; the moments lower that metal by about 10 meV per Pd atom), fcc Pt and tetragonal In.", "Our list of phases has no other structure of this formula, so none was compared."], "structure": {"cell": {"a": 8.077, "b": 4.546, "c": 11.853}, "sites": [["Ba", "2a", 0, 0, 0], ["Ba", "2b", 0.5, 0, 0.0973], ["Pd", "2a", 0, 0, 0.2722], ["Pt", "2b", 0.5, 0, 0.8229], ["In", "4c", 0.1933, 0, 0.7152], ["In", "4c", 0.3075, 0, 0.3804]], "relaxed_in": "r²SCAN", "before_relaxation": {"source": "a calculated one from the Open Quantum Materials Database", "space_group": "Amm2", "cell": {"a": 8.162, "b": 4.612, "c": 11.696}, "sites": [["Ba", "2a", 0, 0, 0], ["Ba", "2b", 0.5, 0, 0.1067], ["Pd", "2a", 0, 0, 0.2756], ["Pt", "2b", 0.5, 0, 0.8295], ["In", "4c", 0.1942, 0, 0.7153], ["In", "4c", 0.3067, 0, 0.39]]}}, "values": {"formation_energy_eV_per_atom": -0.729, "energy_above_hull_meV_per_atom": 3, "cohesive_energy_eV_per_atom": 3.66, "band_gap_eV": 0.0, "states_at_fermi_level_per_eV_per_atom": 0.41, "unenhanced_sommerfeld_coefficient_mJ_per_K2_per_mol_of_atoms": 0.97, "density_g_per_cm3": 7.9, "volume_Å3_per_atom": 27.2, "magnetic_order": "none", "formation_energy_with_spin_orbit_eV_per_atom": -0.722, "band_gap_with_spin_orbit_eV": 0.0, "states_at_fermi_level_with_spin_orbit_per_eV_per_atom": 0.41, "dimensions_of_bonding": 3, "is_polar": true, "nearest_neighbours_Å": {"Pt–In": 2.79, "Pd–In": 2.8, "Ba–Pd": 3.23, "Ba–Pt": 3.25}, "neighbours": {"Ba1": "3 Pd (1 at 3.23 and 2 at 3.53 Å), 10 In (4 at 3.65, 2 at 3.72 and 4 at 3.76 Å) and 2 Ba at 4.20 Å", "Ba2": "3 Pt (1 at 3.25 and 2 at 3.51 Å), 10 In (4 at 3.64, 2 at 3.70 and 4 at 3.77 Å) and 2 Ba at 4.20 Å", "Pd": "6 In (2 at 2.80 and 4 at 2.84 Å) and 3 Ba (1 at 3.23 and 2 at 3.53 Å)", "Pt": "6 In (2 at 2.79 and 4 at 2.84 Å) and 3 Ba (1 at 3.25 and 2 at 3.51 Å)", "In1": "1 Pt at 2.79 Å, 2 Pd at 2.84 Å, 3 In (1 at 3.12 and 2 at 3.14 Å) and 5 Ba (2 at 3.64, 1 at 3.72 and 2 at 3.76 Å)", "In2": "1 Pd at 2.80 Å, 2 Pt at 2.84 Å, 3 In (1 at 3.11 and 2 at 3.14 Å) and 5 Ba (2 at 3.65, 1 at 3.70 and 2 at 3.77 Å)"}, "lowest_mixture_of_other_formulas": [{"formula": "BaPdIn2", "space_group": "Cmcm", "share_of_atoms": 0.5, "formation_energy_eV_per_atom": -0.685, "structure_is_from": "the Materials Project"}, {"formula": "BaPtIn2", "space_group": "Cmcm", "share_of_atoms": 0.5, "formation_energy_eV_per_atom": -0.779, "structure_is_from": "the Materials Project"}], "energy_above_that_mixture_meV_per_atom": 3}, "notes_on_the_results": {"notes": ["No moments survive from a start with parallel spins."]}, "run_times": {"relaxation_and_ground_state": ["The learned potential PET-MAD, first guess at the structure, which DFT may not use (8 atoms): 12 s on 4 vCPUs (Intel Xeon).", "r²SCAN single point, 4 runs (8 atoms): from 17 s (162 k-points, light settings) to 35 s (480 k-points) on 4 vCPUs (AMD EPYC), summing to 94 s.", "r²SCAN relaxation, 2 runs (8 atoms, 5 steps): 14 s (192 k-points) and 24 s (480 k-points) on 16 vCPUs (AMD EPYC).", "r²SCAN single point with band energies (8 atoms, 240 k-points, bands at 172 k-points): 21 s on 16 vCPUs (AMD EPYC).", "r²SCAN single point with density of states (8 atoms, 96 k-points, 768-point k-mesh for the density of states): 16 s on 16 vCPUs (AMD EPYC).", "r²SCAN+SOC single point with density of states (8 atoms, 96 k-points, 768-point k-mesh for the density of states): 49 s on 16 vCPUs (AMD EPYC).", "Together these used 40 vCPU-minutes."]}}